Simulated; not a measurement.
{"formula": "AlAs", "space_group": "F-43m", "property": "surface energy and band edges", "of": {"face": "(3 3 1)", "terminations": ["As, with Al at 0.33 Å beneath it as cut", "Al, with As at 0.32 Å beneath it as cut"]}, "method": {"name": "r²SCAN on a slab", "program": "dft"}, "notes": ["The cut breaks 8.5 Al–As (2.46 Å) bonds per nm², for the two new faces together.", "The slab's two sides differ, so its energy and stress are their means, and any pair of numbers is in the order of the terminations.", "The slab is bare and stoichiometric. A learned potential (PET-OMat) chose its cut.", "The remaining notes are on the crystal's structure and ground state.", "The gap in r²SCAN is typically 20 to 30% too narrow, by our tests."], "caution": "Some of these results are doubtful; see the notes after them.", "values": {"mean_surface_energy_J_per_m2": null, "ionisation_energy_eV": null, "electron_affinity_eV": null}, "structure": {"cell": {"a": 5.678}, "sites": [["Al", "4a", 0, 0, 0], ["As", "4c", 0.25, 0.25, 0.25]], "relaxed_in": "r²SCAN", "starting_structure": "a measured one from the Crystallography Open Database", "slab": {"atoms": 32, "thickness_A": 20.8, "surface_cell": {"a": 4.02, "b": 8.98, "gamma": 77.1}}}, "ground_state": {"method": "r²SCAN", "program": "dft", "energy_above_hull_meV_per_atom": 0, "magnetic_order": "none"}, "notes_on_the_results": {"notes": ["As cut, the slab has an electric field inside, from a polar cut or from charge that passes between its sides, and it wasn't relaxed. Another termination of this face needn't have one. Such a field tilts a slab's levels, and makes its energy depend on its thickness. So its figures are unreliable, and none is given as a value."], "on_the_method": {"known_error": "None applies, since it gives no value."}}, "run_times": {"this_property": ["The learned potential PET-OMat, first guess at the structure, which DFT may not use (2 atoms): 10 s on 4 vCPUs (Intel Xeon).", "The learned potential PET-OMat, screening and relaxations of candidate slabs, 4 runs (at most 128 atoms): from 32 s (1 face) to 72 s (7 faces) on 16 vCPUs (AMD EPYC), summing to 3.1 min.", "r²SCAN relaxation in a fixed cell, 2 runs (cell with vacuum): 33 s (16 atoms, 12 k-points, 3 steps) and 2.5 min (20 atoms, 9 k-points, 5 steps) on 4 vCPUs.", "r²SCAN relaxation in a fixed cell, 2 runs (cell with vacuum, 3 steps): 21 s (28 atoms, 9 k-points) and 22 s (22 atoms, 12 k-points) on 16 vCPUs (AMD EPYC).", "r²SCAN single point, 10 runs: from 2 s (2 atoms, 285 k-points) to 57 s (28 atoms, 16 k-points, cell with vacuum) on 4 vCPUs, summing to 2.8 min.", "r²SCAN single point, 6 runs: from 8 s (2 atoms, 4,900 k-points) to 6.2 min (48 atoms, 56 k-points, cell with vacuum) on 16 vCPUs, summing to 10 min.", "r²SCAN single point with band energies, 2 runs (cell with vacuum): 23 s (22 atoms, 20 k-points, bands at 33 k-points) and 40 s (28 atoms, 16 k-points, bands at 28 k-points) on 16 vCPUs (AMD EPYC).", "r²SCAN single point with band energies, 2 runs (2 atoms, bands at 1 k-point): 1 s (5×5×5 k-mesh) and 3 s (6×6×6 k-mesh) on 4 vCPUs.", "HSE06 single point with band energies (2 atoms, 6×6×6 k-mesh, bands at 1 k-point): 5 s on 16 vCPUs (Intel Xeon).", "HSE06 single point, 2 runs (9 k-points, cell with vacuum): 61 s (16 atoms) and 2.5 min (20 atoms) on 16 vCPUs.", "Together these used 5.4 vCPU-hours.", "These runs were for 4 cuts of its faces together."]}}